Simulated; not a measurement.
{"formula": "Ni12Pd2Ge7", "space_group": "P-6", "property": "Bader charges", "method": {"name": "r²SCAN, with Bader's analysis of the density", "program": "our DFT code", "known_error": "In our tests on over 100 crystals, our DFT code's and VASP's mean charges of an element differed by 0.01 e in the median, and by about 0.3 e at most, in perchlorates, where our DFT code's match a calculation with all the electrons."}, "notes": ["Sites are numbered by element in the order of the structure's list, and are given only where an element's atoms differ by 0.05 e or more.", "A Bader charge is not an oxidation state: in a salt it's usually smaller, and in an alloy it also counts how the atoms share the space.", "Our own script averages the atoms' charges, and gives any maximum of the density on a bond between two like atoms of a non-metal or metalloid to those atoms.", "Electrons between the atoms, as in an electride, count as an atom's unless the density has a maximum there."], "structure": {"cell": {"a": 9.989, "c": 2.979}, "sites": [["Ni", "3j", 0.1166, 0.4078, 0], ["Ni", "3j", 0.4067, 0.2407, 0], ["Ni", "3k", 0.0478, 0.7873, 0.5], ["Ni", "3k", 0.5163, 0.1, 0.5], ["Pd", "1a", 0, 0, 0], ["Pd", "1d", "1/3", "2/3", 0.5], ["Ge", "1e", "2/3", "1/3", 0], ["Ge", "3j", 0.0872, 0.6236, 0], ["Ge", "3k", 0.2456, 0.042, 0.5]], "relaxed_in": "r²SCAN", "starting_structure": "a calculated one from the Alexandria database"}, "values": {"mean_charges_e": {"Ni": -0.05, "Pd": -0.19, "Ge": 0.14}, "charges_of_unlike_sites_e": {"Ni1": -0.05, "Ni2": -0.11, "Ni3": -0.06, "Ni4": 0.02, "Ge1": 0.09, "Ge2": 0.15, "Ge3": 0.16}, "mean_basin_volumes_Å3": {"Ni": 11.2, "Pd": 15.8, "Ge": 13.0}}, "ground_state": {"method": "r²SCAN", "program": "our DFT code", "energy_above_hull_meV_per_atom": 41, "magnetic_order": "none"}, "run_times": {"this_property": ["Our DFT code, r²SCAN single point with Bader charges (21 atoms, 425 k-points): 46 s on 16 vCPUs (Intel Xeon)."]}}